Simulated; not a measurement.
{"formula": "Te", "space_group": "P3_121", "property": "an insulator's gap by GW with its levels iterated, and r²SCAN's screening held", "method": {"name": "evGW₀, starting from the crystal as relaxed in r²SCAN+rVV10", "program": "VASP 6.6.1; our DFT code", "as_run": ["evGW₀, by VASP on top of our DFT code's G₀W₀, on the structure that r²SCAN+rVV10 relaxed in our DFT code, without spin–orbit coupling or phonons. The levels in G are iterated, while the orbitals and the screening stay r²SCAN's."], "by_quantity": ["band gap, least direct gap: evGW₀"], "in_general": "The quasiparticle levels are put back into the Green's function until they reproduce themselves, while the orbitals and the screening stay r²SCAN's. That suits s and p semiconductors, and fails where r²SCAN's bands are poor. Spin–orbit coupling and phonons are left out. On nine simple solids it missed measured gaps, with phonons' effect removed, by 0.1 eV on average and 0.4 at worst. Our DFT code calculates the first step and VASP the further cycles. Our own scripts extrapolate the first step in plane waves and k-points, add the cycles' change, and interpolate onto denser bands."}, "notes": ["evGW₀, by VASP on top of our DFT code's G₀W₀, on the structure that r²SCAN+rVV10 relaxed in our DFT code, without spin–orbit coupling or phonons. The levels in G are iterated, while the orbitals and the screening stay r²SCAN's."], "caution": "Some of these results are doubtful; see the notes after them.", "values": {"band_gap_by_evGW₀_in_eV": 0.55, "least_direct_gap_by_evGW₀_in_eV": 0.58}, "structure": {"cell": {"a": 4.466, "c": 5.949}, "sites": [["Te", "3a", 0.2649, 0, "1/3"]], "relaxed_in": "r²SCAN+rVV10", "starting_structure": "a measured one from the Crystallography Open Database"}, "notes_on_the_results": {"notes": ["Band gap by evGW₀: 0.55 eV, indirect, from a point near k = (0.33, 0.33, 0.47) to H. At their nearest, the two edges' k-points lie 0.03 Å⁻¹ apart. The least direct gap is 0.58 eV, at H. Here k is in the reciprocal axes of the conventional cell.", "Between the two edge states r²SCAN gives a gap of 0.32 eV, one step of GW from it gives 0.51 and evGW₀ gives 0.55.", "One step keeps only the share Z of the correction, 0.74 at the top and 0.74 at the bottom, and iterating the levels restores part of the rest.", "Convergence: the first step is our DFT code's, extrapolated in its k-mesh and basis, with a remainder that is fitted to higher cutoffs in small cells. What the cycles add to it is VASP's, on 18 k-points with the screening cut off at 100 eV. The numerical error is about ±0.08 eV, its largest part from the first step's extrapolations.", "Spin–orbit coupling on Te can narrow the gap by tenths of an eV or more where its p or d states form a band edge, above all a degenerate one. It leaves r²SCAN with a least direct gap of 0.14 eV, too narrow to rule out an inversion of the bands, so its effect isn't estimated."], "on_the_method": {"caveats": ["Spin–orbit coupling on Te can narrow the gap by tenths of an eV or more where its p or d states form a band edge, above all a degenerate one. It leaves r²SCAN with a least direct gap of 0.14 eV, too narrow to rule out an inversion of the bands, so its effect isn't estimated.", "The numerical error is about ±0.08 eV, its largest part from the first step's extrapolations."], "uncertainty_of_the_calculation": {"band gap": "0.08 eV"}}}, "run_times": {"this_calculation": ["Our DFT code, G₀W₀@r²SCAN quasiparticle energies with their ground state, 6 runs (3 atoms): from 5 s (6 k-points, 257 bands, 100 eV screening cutoff) to 2.0 min (6 k-points, 1,890 bands, 400 eV screening cutoff) on 4 vCPUs, summing to 3.5 min.", "Our DFT code, r²SCAN+rVV10 single point with band energies, 2 runs (3 atoms, 288 k-points): 6 s (bands at 24 k-points) and 6 s (bands at 2 k-points) on 4 vCPUs (Intel Xeon).", "Our DFT code, r²SCAN single point, 2 runs (3 atoms): 4 s (100 k-points) and 4 s (525 k-points) on 4 vCPUs.", "Our DFT code, r²SCAN single point with band energies, 5 runs (3 atoms, 288 k-points): from 4 s (bands at 5 k-points) to 12 s (bands at 132 k-points) on 4 vCPUs, summing to 40 s.", "Our DFT code, r²SCAN+SOC single point with band energies (3 atoms, 144 k-points, with a search for the band edges over many further k-points): 11 s on 4 vCPUs (AMD EPYC 9R45)."]}}